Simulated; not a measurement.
{"material": "amorphous Hf₀.₆La₀.₄O₁.₈ on Ge", "family": "amorphous insulators on silicon, germanium and other cubic channels", "design": {"channel": "Ge", "host": "Hf", "guest": "La", "share": 0.4, "nitrogen": 0}, "what": "one periodic stack of amorphous Hf₀.₆La₀.₄O₁.₈ and Ge(001), with two interfaces", "formula": "Hf24La16Ge88O88", "method": "A stack is periodic, with two abrupt interfaces on Ge(001), and has no native oxide, interlayer, hydrogen or fixed charge. The insulator has just enough extra anions to take the electrons of the faces' cut bonds. The insulator was melted and quenched between the faces by the learned potential PET-MAD, with every mass set to 25 u, under restraints that keep the channel whole, its back bonds free of anions, the anions apart and the film unpolarised. Then r²SCAN relaxed it for up to about eight steps at one k-point, with the channel's inner planes held, and lined up the two sides by the potentials at their atoms. The insulator's edges are medians over 6 cells of the glass alone, which PET-MAD quenched and r²SCAN relaxed. They are from PBE0 with 1/ε∞ of exact exchange, in one snapshot of PET-MAD's zero-point and 300 K vibrations. The channel's edges are HSE06's at r²SCAN's lattice, with the valence edge raised as spin–orbit coupling raises r²SCAN's. The code is our DFT code, but for the channel's lattice and spin–orbit shift and the glass's ε∞, which are VASP's.", "check_against_measurements": {"summary": "This method failed its check, against internal photoemission from one group on 12 channels and photoemission from seven groups on silicon. Between channels, a change in the insulator's conduction edge over the channel's valence edge was 0.68 eV off (root mean square), where 0.5 was allowed and predicting no change gives 0.70. A change of insulator was 0.69 eV off for electrons, against 0.64, and 0.87 for holes, against 0.92. Without silica, both were about twice as far off as predicting no change. Against internal photoemission, the conduction edges of insulators other than silica lay 0.5 eV too low on silicon, on average, and 0.5 eV too high on germanium. Barriers for holes were 0.7 eV too high on average, and Al₂O₃'s and HfO₂'s on silicon 0.9 to 2.3 eV too high. Nine of the alloy channels weren't compared, SiGe among them. The channel's gap, which the barrier for electrons subtracts, is unchecked, as are the density, the permittivity and the bonds.", "properties": {}}, "caveats": ["The potential feels no long-range field, and it sets where the ions near the interface end up, and so the interface's dipole. Melting eight pairs again in r²SCAN moved their mean barriers by up to 0.7 eV, and the standard errors leave that out.", "A stack has a gap if r²SCAN gives it over 0.3 eV at its one k-point. The others are averaged in, and the mean is unsound if they are the majority.", "By our own rule, a cell is partly crystallised if its cations' strongest Bragg peak is over half a perfect crystal's. Glassy ones have 0.15 to 0.4 of it, and some lie between.", "The hybrid's gaps of these glasses can miss those of real films by about 2 eV either way. Silica's is 9.9 eV against a measured 8.9 (Afanas'ev and Stesmans, 2000)."], "against_photoemission": "This very pair wasn't compared. In the check's Hf₂La₂O₇ on Ge, the insulator's conduction edge over the channel's valence edge is 0.71 eV above one group's measured value, and the barrier for holes is 0.65 eV below what follows from that group's gap of the insulator. This design may miss by another amount.", "this_stack": {"electron_barrier_ev": 2.221, "hole_barrier_ev": 2.997, "r2scan_gap_at_one_k_point_ev": 0.959}, "mean_of_all_stacks": {"electron_barrier_ev": 2.794, "hole_barrier_ev": 2.423, "percent_with_a_gap": 70.0}, "partly_crystallised": false, "strongest_bragg_peak_of_the_cations": 0.236, "mean_atom_of_the_channel_faces": {"bonds_to_insulator_anions": 2.125, "bonds_to_insulator_cations": 0.0, "bonds_along_the_face": 0.0, "share_with_under_four_bonds": 0.0}, "largest_force_left_ev_angstrom": 0.456, "quench_ps": 13.8, "structure_from_learned_potential": {"lattice_angstrom": [[11.361, 0.0, 0.0], [0.0, 11.361, 0.0], [0.0, 0.0, 30.661]], "sites_fractional": [["Ge", 0.9869, 0.9827, 0.4695], ["Ge", 0.2834, 0.2598, 0.4611], ["Ge", 0.0084, 0.509, 0.4694], ["Ge", 0.2075, 0.7225, 0.4551], ["Ge", 0.5409, 0.0172, 0.4604], ["Ge", 0.7255, 0.2461, 0.46], ["Ge", 0.4678, 0.5015, 0.466], ["Ge", 0.7855, 0.7574, 0.4652], ["Ge", 0.1265, 0.3714, 0.4219], ["Ge", 0.3849, 0.1158, 0.4156], ["Ge", 0.1114, 0.8792, 0.4155], ["Ge", 0.3604, 0.6209, 0.4136], ["Ge", 0.6124, 0.3873, 0.418], ["Ge", 0.8754, 0.1258, 0.4217], ["Ge", 0.6398, 0.8663, 0.4175], ["Ge", 0.88, 0.6149, 0.4169], ["Ge", 0.0003, 0.2485, 0.3741], ["Ge", 0.2483, 0.9976, 0.3714], ["Ge", 0.9964, 0.747, 0.3698], ["Ge", 0.2429, 0.4922, 0.3697], ["Ge", 0.5002, 0.2524, 0.3704], ["Ge", 0.7549, 0.0009, 0.3716], ["Ge", 0.499, 0.7489, 0.3726], ["Ge", 0.7465, 0.4992, 0.3715], ["Ge", 0.125, 0.125, 0.3242], ["Ge", 0.375, 0.375, 0.3242], ["Ge", 0.125, 0.625, 0.3242], ["Ge", 0.375, 0.875, 0.3242], ["Ge", 0.625, 0.125, 0.3242], ["Ge", 0.875, 0.375, 0.3242], ["Ge", 0.625, 0.625, 0.3242], ["Ge", 0.875, 0.875, 0.3242], ["Ge", 0.0, 0.0, 0.2779], ["Ge", 0.25, 0.25, 0.2779], ["Ge", 0.0, 0.5, 0.2779], ["Ge", 0.25, 0.75, 0.2779], ["Ge", 0.5, 0.0, 0.2779], ["Ge", 0.75, 0.25, 0.2779], ["Ge", 0.5, 0.5, 0.2779], ["Ge", 0.75, 0.75, 0.2779], ["Ge", 0.125, 0.375, 0.2316], ["Ge", 0.375, 0.125, 0.2316], ["Ge", 0.125, 0.875, 0.2316], ["Ge", 0.375, 0.625, 0.2316], ["Ge", 0.625, 0.375, 0.2316], ["Ge", 0.875, 0.125, 0.2316], ["Ge", 0.625, 0.875, 0.2316], ["Ge", 0.875, 0.625, 0.2316], ["Ge", 0.0, 0.25, 0.1853], ["Ge", 0.25, 0.0, 0.1853], ["Ge", 0.0, 0.75, 0.1853], ["Ge", 0.25, 0.5, 0.1853], ["Ge", 0.5, 0.25, 0.1853], ["Ge", 0.75, 0.0, 0.1853], ["Ge", 0.5, 0.75, 0.1853], ["Ge", 0.75, 0.5, 0.1853], ["Ge", 0.125, 0.125, 0.1389], ["Ge", 0.375, 0.375, 0.1389], ["Ge", 0.125, 0.625, 0.1389], ["Ge", 0.375, 0.875, 0.1389], ["Ge", 0.625, 0.125, 0.1389], ["Ge", 0.875, 0.375, 0.1389], ["Ge", 0.625, 0.625, 0.1389], ["Ge", 0.875, 0.875, 0.1389], ["Ge", 0.01, 0.9883, 0.0958], ["Ge", 0.2554, 0.2465, 0.0906], ["Ge", 0.9983, 0.5012, 0.0904], ["Ge", 0.248, 0.7508, 0.0919], ["Ge", 0.5022, 0.9988, 0.0873], ["Ge", 0.7443, 0.2544, 0.0916], ["Ge", 0.4985, 0.5007, 0.0913], ["Ge", 0.7532, 0.7461, 0.0921], ["Ge", 0.1337, 0.3794, 0.0468], ["Ge", 0.3822, 0.1309, 0.0372], ["Ge", 0.1465, 0.8932, 0.0447], ["Ge", 0.3662, 0.6192, 0.0452], ["Ge", 0.6208, 0.3786, 0.042], ["Ge", 0.8762, 0.1136, 0.0567], ["Ge", 0.6366, 0.8692, 0.0433], ["Ge", 0.8719, 0.626, 0.0413], ["Ge", 0.01, 0.2263, 0.014], ["Ge", 0.2542, 0.053, 0.9767], ["Ge", 0.0004, 0.7703, 0.0037], ["Ge", 0.2604, 0.4845, 0.9887], ["Ge", 0.4838, 0.284, 0.9883], ["Ge", 0.7918, 0.9829, 0.0031], ["Ge", 0.5138, 0.7283, 0.002], ["Ge", 0.7212, 0.5202, 0.9923], ["O", 0.9827, 0.3718, 0.766], ["O", 0.1981, 0.813, 0.8767], ["O", 0.0447, 0.7116, 0.9528], ["La", 0.0287, 0.9095, 0.9082], ["O", 0.2429, 0.0695, 0.5879], ["O", 0.1669, 0.7151, 0.5813], ["O", 0.181, 0.3493, 0.6999], ["O", 0.2651, 0.2054, 0.515], ["O", 0.2809, 0.734, 0.7952], ["O", 0.3828, 0.8228, 0.5772], ["O", 0.6408, 0.1156, 0.8766], ["O", 0.1072, 0.1262, 0.981], ["Hf", 0.9376, 0.9026, 0.7538], ["O", 0.5057, 0.9538, 0.5108], ["O", 0.4436, 0.9543, 0.8642], ["O", 0.4761, 0.3812, 0.5747], ["O", 0.8439, 0.8073, 0.6982], ["O", 0.4251, 0.8853, 0.7625], ["Hf", 0.4634, 0.7661, 0.6315], ["O", 0.3792, 0.3924, 0.9689], ["O", 0.0193, 0.7468, 0.6441], ["Hf", 0.1142, 0.4787, 0.7473], ["O", 0.7833, 0.5724, 0.8468], ["O", 0.6027, 0.1017, 0.7894], ["O", 0.4086, 0.4566, 0.8581], ["O", 0.6339, 0.1312, 0.4805], ["O", 0.2831, 0.803, 0.6736], ["Hf", 0.4318, 0.4578, 0.7893], ["La", 0.2086, 0.0077, 0.66], ["La", 0.5959, 0.5667, 0.885], ["O", 0.2445, 0.4052, 0.7856], ["O", 0.5874, 0.6945, 0.5956], ["O", 0.5986, 0.6137, 0.9735], ["O", 0.5652, 0.9205, 0.627], ["La", 0.3041, 0.968, 0.5307], ["Hf", 0.433, 0.8129, 0.8263], ["O", 0.7563, 0.4665, 0.9382], ["Hf", 0.3183, 0.3478, 0.5552], ["O", 0.4832, 0.5813, 0.5149], ["O", 0.8168, 0.051, 0.6588], ["Hf", 0.4788, 0.0567, 0.7479], ["O", 0.2116, 0.2974, 0.8722], ["O", 0.4216, 0.7057, 0.879], ["La", 0.6625, 0.8555, 0.5581], ["O", 0.1166, 0.17, 0.759], ["Hf", 0.8866, 0.3169, 0.553], ["O", 0.7418, 0.6961, 0.5155], ["O", 0.963, 0.7403, 0.8659], ["La", 0.4168, 0.4257, 0.663], ["O", 0.0746, 0.1675, 0.6429], ["Hf", 0.119, 0.7225, 0.824], ["O", 0.2882, 0.5953, 0.9427], ["O", 0.0527, 0.6093, 0.7827], ["La", 0.6217, 0.9268, 0.9118], ["Hf", 0.7451, 0.0823, 0.8222], ["O", 0.3906, 0.3665, 0.4816], ["La", 0.9716, 0.6644, 0.5705], ["O", 0.6243, 0.9359, 0.7232], ["Hf", 0.3133, 0.6575, 0.554], ["O", 0.6054, 0.4649, 0.6475], ["O", 0.604, 0.7714, 0.8209], ["Hf", 0.7938, 0.7551, 0.8455], ["O", 0.0552, 0.5805, 0.6969], ["O", 0.8178, 0.2384, 0.8333], ["O", 0.8316, 0.8272, 0.5955], ["Hf", 0.1052, 0.3502, 0.6368], ["O", 0.465, 0.62, 0.7692], ["O", 0.3257, 0.1032, 0.7115], ["La", 0.6505, 0.7378, 0.7434], ["Hf", 0.9186, 0.9075, 0.6436], ["O", 0.7634, 0.3039, 0.7155], ["Hf", 0.2559, 0.4633, 0.8892], ["O", 0.043, 0.9617, 0.6051], ["O", 0.7789, 0.5506, 0.7159], ["O", 0.5442, 0.1389, 0.6933], ["O", 0.5939, 0.4314, 0.8105], ["O", 0.2855, 0.7702, 0.5012], ["Hf", 0.1769, 0.6517, 0.6492], ["O", 0.1402, 0.5675, 0.8648], ["O", 0.2224, 0.9138, 0.9523], ["La", 0.0346, 0.2332, 0.8229], ["O", 0.0861, 0.0171, 0.5123], ["Hf", 0.0666, 0.1131, 0.5734], ["O", 0.3537, 0.6142, 0.62], ["O", 0.7655, 0.3315, 0.5051], ["O", 0.1021, 0.5194, 0.6166], ["O", 0.156, 0.4188, 0.9456], ["O", 0.7437, 0.0561, 0.9557], ["La", 0.4271, 0.1648, 0.8688], ["Hf", 0.9006, 0.6442, 0.6816], ["La", 0.9586, 0.5451, 0.9061], ["O", 0.2786, 0.3293, 0.6177], ["O", 0.0614, 0.8708, 0.795], ["O", 0.9514, 0.4798, 0.5223], ["O", 0.9441, 0.2708, 0.9642], ["Hf", 0.3496, 0.7251, 0.7317], ["O", 0.7748, 0.3543, 0.5989], ["Hf", 0.647, 0.0223, 0.6702], ["O", 0.8819, 0.8725, 0.4883], ["La", 0.9453, 0.1902, 0.7079], ["O", 0.8235, 0.7858, 0.7817], ["O", 0.8403, 0.5725, 0.6282], ["La", 0.7781, 0.4164, 0.7823], ["La", 0.7688, 0.2457, 0.918], ["O", 0.7941, 0.9372, 0.8588], ["O", 0.4968, 0.718, 0.6936], ["O", 0.8724, 0.0554, 0.7726], ["Hf", 0.7686, 0.4137, 0.6646], ["O", 0.458, 0.817, 0.9579], ["O", 0.2806, 0.1444, 0.9296], ["La", 0.6303, 0.5045, 0.5699], ["O", 0.3757, 0.1629, 0.7938], ["O", 0.6983, 0.7429, 0.9019], ["Hf", 0.2718, 0.2423, 0.7468], ["O", 0.4253, 0.358, 0.7354], ["O", 0.092, 0.6404, 0.4829], ["Hf", 0.3063, 0.7651, 0.9247], ["O", 0.2538, 0.4986, 0.5386], ["O", 0.2717, 0.5818, 0.7069], ["O", 0.9817, 0.3503, 0.8871], ["O", 0.9433, 0.3616, 0.664], ["O", 0.9023, 0.8864, 0.9784], ["O", 0.022, 0.9642, 0.6995], ["O", 0.9013, 0.1455, 0.5511], ["Hf", 0.1031, 0.2426, 0.9234], ["O", 0.0353, 0.1097, 0.888], ["O", 0.5528, 0.2533, 0.9381], ["O", 0.0635, 0.2989, 0.5722]]}, "structure_after_r2scan": {"lattice_angstrom": [[11.361, 0.0, 0.0], [0.0, 11.361, 0.0], [0.0, 0.0, 30.661]], "sites_fractional": [["Ge", 0.991, 0.9879, 0.4687], ["Ge", 0.2817, 0.2658, 0.4605], ["Ge", 0.0157, 0.5209, 0.4683], ["Ge", 0.2174, 0.7308, 0.4545], ["Ge", 0.5413, 0.0254, 0.4611], ["Ge", 0.7265, 0.2512, 0.4606], ["Ge", 0.4752, 0.4935, 0.4604], ["Ge", 0.7909, 0.764, 0.4668], ["Ge", 0.1267, 0.3759, 0.4217], ["Ge", 0.384, 0.1203, 0.4161], ["Ge", 0.1154, 0.883, 0.4152], ["Ge", 0.3649, 0.6234, 0.4135], ["Ge", 0.6169, 0.3835, 0.4148], ["Ge", 0.8776, 0.1313, 0.423], ["Ge", 0.6406, 0.8718, 0.4197], ["Ge", 0.8814, 0.621, 0.4174], ["Ge", 0.0013, 0.2506, 0.3733], ["Ge", 0.2506, 0.0, 0.3705], ["Ge", 0.9991, 0.7499, 0.3696], ["Ge", 0.2451, 0.4955, 0.3693], ["Ge", 0.5007, 0.2518, 0.3691], ["Ge", 0.7573, 0.0031, 0.3722], ["Ge", 0.5023, 0.7521, 0.3724], ["Ge", 0.75, 0.5019, 0.3705], ["Ge", 0.125, 0.125, 0.3242], ["Ge", 0.375, 0.375, 0.3242], ["Ge", 0.125, 0.625, 0.3242], ["Ge", 0.375, 0.875, 0.3242], ["Ge", 0.625, 0.125, 0.3242], ["Ge", 0.875, 0.375, 0.3242], ["Ge", 0.625, 0.625, 0.3242], ["Ge", 0.875, 0.875, 0.3242], ["Ge", 0.0, 0.0, 0.2779], ["Ge", 0.25, 0.25, 0.2779], ["Ge", 0.0, 0.5, 0.2779], ["Ge", 0.25, 0.75, 0.2779], ["Ge", 0.5, 0.0, 0.2779], ["Ge", 0.75, 0.25, 0.2779], ["Ge", 0.5, 0.5, 0.2779], ["Ge", 0.75, 0.75, 0.2779], ["Ge", 0.125, 0.375, 0.2316], ["Ge", 0.375, 0.125, 0.2316], ["Ge", 0.125, 0.875, 0.2316], ["Ge", 0.375, 0.625, 0.2316], ["Ge", 0.625, 0.375, 0.2316], ["Ge", 0.875, 0.125, 0.2316], ["Ge", 0.625, 0.875, 0.2316], ["Ge", 0.875, 0.625, 0.2316], ["Ge", 0.0, 0.25, 0.1853], ["Ge", 0.25, 0.0, 0.1853], ["Ge", 0.0, 0.75, 0.1853], ["Ge", 0.25, 0.5, 0.1853], ["Ge", 0.5, 0.25, 0.1853], ["Ge", 0.75, 0.0, 0.1853], ["Ge", 0.5, 0.75, 0.1853], ["Ge", 0.75, 0.5, 0.1853], ["Ge", 0.125, 0.125, 0.1389], ["Ge", 0.375, 0.375, 0.1389], ["Ge", 0.125, 0.625, 0.1389], ["Ge", 0.375, 0.875, 0.1389], ["Ge", 0.625, 0.125, 0.1389], ["Ge", 0.875, 0.375, 0.1389], ["Ge", 0.625, 0.625, 0.1389], ["Ge", 0.875, 0.875, 0.1389], ["Ge", 0.0071, 0.9925, 0.0952], ["Ge", 0.2515, 0.2496, 0.0908], ["Ge", 0.9986, 0.5002, 0.0903], ["Ge", 0.2484, 0.7515, 0.0921], ["Ge", 0.4998, 0.0006, 0.0894], ["Ge", 0.7462, 0.2542, 0.0937], ["Ge", 0.497, 0.5024, 0.0922], ["Ge", 0.7506, 0.7473, 0.0927], ["Ge", 0.1334, 0.3823, 0.0434], ["Ge", 0.3766, 0.1287, 0.04], ["Ge", 0.141, 0.8899, 0.045], ["Ge", 0.3608, 0.6154, 0.0454], ["Ge", 0.6238, 0.3778, 0.0459], ["Ge", 0.8751, 0.1208, 0.0551], ["Ge", 0.629, 0.8701, 0.0448], ["Ge", 0.8679, 0.6234, 0.0428], ["Ge", 0.005, 0.2338, 0.0102], ["Ge", 0.2425, 0.0395, 0.9838], ["Ge", 0.9935, 0.7673, 0.0061], ["Ge", 0.2688, 0.4762, 0.9849], ["Ge", 0.4874, 0.2794, 0.9965], ["Ge", 0.7852, 0.9827, 0.0059], ["Ge", 0.5051, 0.7295, 0.0034], ["Ge", 0.7146, 0.5212, 0.9949], ["O", 0.9699, 0.3762, 0.7676], ["O", 0.1867, 0.8293, 0.8775], ["O", 0.0287, 0.7111, 0.9539], ["La", 0.0195, 0.9133, 0.913], ["O", 0.2332, 0.0848, 0.5887], ["O", 0.1336, 0.7316, 0.5822], ["O", 0.1723, 0.3607, 0.7039], ["O", 0.2562, 0.2154, 0.5147], ["O", 0.2663, 0.7512, 0.7952], ["O", 0.357, 0.8382, 0.5807], ["O", 0.6247, 0.1224, 0.8791], ["O", 0.0981, 0.1197, 0.9825], ["Hf", 0.9222, 0.9203, 0.7553], ["O", 0.5014, 0.9662, 0.5122], ["O", 0.4356, 0.953, 0.8642], ["O", 0.4716, 0.3674, 0.5718], ["O", 0.8266, 0.827, 0.7003], ["O", 0.4276, 0.888, 0.7624], ["Hf", 0.449, 0.7731, 0.6314], ["O", 0.4074, 0.4051, 0.9792], ["O", 0.0017, 0.7648, 0.6477], ["Hf", 0.0996, 0.4882, 0.7516], ["O", 0.7824, 0.5815, 0.8504], ["O", 0.5982, 0.1051, 0.7889], ["O", 0.3909, 0.4437, 0.8604], ["O", 0.633, 0.139, 0.4817], ["O", 0.2647, 0.8157, 0.6774], ["Hf", 0.4213, 0.4699, 0.7941], ["La", 0.192, 0.0145, 0.66], ["La", 0.5861, 0.571, 0.8872], ["O", 0.2259, 0.4305, 0.7966], ["O", 0.5612, 0.6955, 0.5926], ["O", 0.5977, 0.619, 0.977], ["O", 0.5508, 0.9259, 0.6255], ["La", 0.3004, 0.9863, 0.5311], ["Hf", 0.4246, 0.8129, 0.826], ["O", 0.7494, 0.4664, 0.9413], ["Hf", 0.3102, 0.3552, 0.5564], ["O", 0.5263, 0.5691, 0.5053], ["O", 0.8004, 0.0706, 0.6586], ["Hf", 0.4737, 0.0623, 0.747], ["O", 0.2165, 0.2532, 0.8658], ["O", 0.4118, 0.7042, 0.8781], ["La", 0.6451, 0.8539, 0.5566], ["O", 0.1085, 0.177, 0.76], ["Hf", 0.8878, 0.3354, 0.5508], ["O", 0.7593, 0.7054, 0.5193], ["O", 0.951, 0.7569, 0.8671], ["La", 0.4044, 0.4464, 0.6679], ["O", 0.0647, 0.1824, 0.6444], ["Hf", 0.1081, 0.7374, 0.8259], ["O", 0.2806, 0.6024, 0.9499], ["O", 0.0376, 0.6079, 0.7916], ["La", 0.6061, 0.9297, 0.914], ["Hf", 0.7321, 0.0944, 0.8264], ["O", 0.3871, 0.3713, 0.4807], ["La", 0.9377, 0.6783, 0.5738], ["O", 0.6137, 0.9501, 0.7188], ["Hf", 0.2779, 0.6797, 0.5577], ["O", 0.5949, 0.4651, 0.6479], ["O", 0.5973, 0.7728, 0.8216], ["Hf", 0.7798, 0.766, 0.8462], ["O", 0.0406, 0.6044, 0.7044], ["O", 0.8052, 0.2504, 0.842], ["O", 0.8109, 0.8445, 0.5982], ["Hf", 0.0989, 0.3615, 0.6391], ["O", 0.4481, 0.6335, 0.7736], ["O", 0.3146, 0.1063, 0.7114], ["La", 0.634, 0.7558, 0.7439], ["Hf", 0.9015, 0.9259, 0.6452], ["O", 0.7525, 0.3232, 0.7168], ["Hf", 0.2166, 0.4413, 0.8721], ["O", 0.0255, 0.9799, 0.6062], ["O", 0.7643, 0.5676, 0.7193], ["O", 0.531, 0.1528, 0.6928], ["O", 0.586, 0.4555, 0.8148], ["O", 0.2885, 0.7832, 0.5019], ["Hf", 0.1565, 0.6657, 0.6533], ["O", 0.1423, 0.5987, 0.8721], ["O", 0.2153, 0.9042, 0.956], ["La", 0.0185, 0.2233, 0.8239], ["O", 0.0841, 0.026, 0.513], ["Hf", 0.059, 0.1265, 0.5733], ["O", 0.3281, 0.6312, 0.622], ["O", 0.7594, 0.3427, 0.5052], ["O", 0.0874, 0.5328, 0.6215], ["O", 0.1956, 0.3942, 0.9389], ["O", 0.7414, 0.0506, 0.9569], ["La", 0.4099, 0.1625, 0.868], ["Hf", 0.8864, 0.6649, 0.6867], ["La", 0.9495, 0.5588, 0.9022], ["O", 0.2732, 0.3535, 0.6204], ["O", 0.05, 0.879, 0.7924], ["O", 0.9533, 0.492, 0.5204], ["O", 0.9545, 0.2804, 0.9579], ["Hf", 0.3358, 0.7347, 0.7327], ["O", 0.7831, 0.3796, 0.5981], ["Hf", 0.6301, 0.0386, 0.666], ["O", 0.8882, 0.8784, 0.4883], ["La", 0.933, 0.2062, 0.7087], ["O", 0.811, 0.7999, 0.7828], ["O", 0.8261, 0.5934, 0.6332], ["La", 0.7702, 0.4311, 0.7837], ["La", 0.7502, 0.2427, 0.9237], ["O", 0.7761, 0.9455, 0.8604], ["O", 0.4809, 0.716, 0.6929], ["O", 0.8672, 0.0743, 0.7787], ["Hf", 0.7614, 0.4326, 0.6654], ["O", 0.4484, 0.8116, 0.9581], ["O", 0.2768, 0.1303, 0.9357], ["La", 0.6177, 0.4971, 0.5676], ["O", 0.3714, 0.1665, 0.7921], ["O", 0.6852, 0.7485, 0.9032], ["Hf", 0.2634, 0.242, 0.7465], ["O", 0.4055, 0.3722, 0.7405], ["O", 0.1057, 0.6456, 0.4826], ["Hf", 0.294, 0.759, 0.9237], ["O", 0.2663, 0.5133, 0.5398], ["O", 0.2572, 0.5909, 0.709], ["O", 0.0359, 0.3796, 0.8774], ["O", 0.9373, 0.3798, 0.6674], ["O", 0.8969, 0.8865, 0.9835], ["O", 0.0037, 0.9833, 0.7007], ["O", 0.8998, 0.1645, 0.548], ["Hf", 0.1206, 0.228, 0.9229], ["O", 0.022, 0.1101, 0.8906], ["O", 0.5538, 0.2393, 0.9473], ["O", 0.0634, 0.3133, 0.5737]]}, "definitions": "The barrier for holes is the channel's valence edge less the insulator's, and that for electrons is the insulator's conduction edge less the channel's. By our own rule, the glass's valence edge passes over one filled level for every 20 anions, which in oxides usually puts it 0.2 to 0.7 eV under the highest, and with nitrogen can put it further. Its conduction edge passes over up to as many empty levels that are spread over fewer than ten atoms.", "run_times": ["r²SCAN and HSE06 on the channel's crystal in our DFT code (8 atoms): 44 s on 16 vCPUs (Intel Xeon).", "melt, quench and vibrations of the glass with PET-MAD, 6 runs (98 atoms): 1,473 to 1,861 s each on 4 vCPUs (AMD EPYC).", "r²SCAN relaxation of the glass in our DFT code, 6 runs (98 atoms): 194 to 507 s each on 16 vCPUs (AMD EPYC, Intel Xeon).", "levels of the glass in our DFT code, once with HSE06 and twice with dielectric-dependent PBE0, 6 runs (98 atoms): 481 to 1,260 s each on 16 vCPUs (AMD EPYC, Intel Xeon).", "melt and quench of the insulator on the channel with PET-MAD, 10 runs (216 atoms): 519 to 1,538 s each on 16 vCPUs (AMD EPYC, Intel Xeon).", "r²SCAN relaxation of the stack in our DFT code, 10 runs (216 atoms): 278 to 706 s each on 16 vCPUs (AMD EPYC, Intel Xeon)."]}